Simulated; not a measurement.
{"what": "The passage of one V atom through monolayer 1T-SnS₂ with one S vacancy in the upper face.", "series": ["Metals through monolayer 1T-SnS₂ with one S vacancy in the upper face (the metal changes)", "V through openings in monolayer 1T-SnS₂ (the opening changes)", "V through sheets with one chalcogen vacancy in the upper face (the sheet changes)"], "method": "Plane-wave PAW DFT in our DFT code, with a smooth cutoff about 390 eV, Gaussian smearing of 0.01 eV, a dipole correction and a search for lower electronic states at each minimum and top. Structures, and every value that names no other method, are from r²SCAN+rVV10 on Γ alone, at its own lattice constant. The values of HSE06+rVV10, rev-vdW-DF2, RPBE are single points at those structures, and not their own minima or saddles. HSE06's rVV10 has our DFT code's own fitted damping. RPBE has no dispersion. Each value under energies includes the change that r²SCAN+rVV10 gave on a Γ-centred 3×3 k-mesh. The periodic cell is neutral, with one guest, and the sheet free-standing, with no substrate, metal film or field. Energies are static, with no zero-point or thermal terms, and with collinear spin and no spin–orbit coupling.", "search": "The learned potential PET-MAD-S 1.6 proposed the structures: it dropped the atom on up to ten spots of each face (or of one, where they're alike) and put it at 16 random places in the sheet, all within 2.7 Å of the defect's middle, and relaxed 15 ways through, of which 3 had their minima relaxed in DFT. The minima and tops given here were then relaxed in r²SCAN+rVV10, with every atom free and the cell fixed, the tops by a climbing elastic band. The atom was also dropped into the widest channel, and straight over the potential's best landing, in r²SCAN+rVV10 itself. The path is the lowest over all those hops, which may be joined through copies by symmetry. Hops that looked far lower than the highest weren't climbed. No path was tried on which the atom stays behind in place of one of the sheet's, so a lower route may exist.", "lab_check": "The barriers are unchecked, as we found no measured one for a metal's passage through a known opening. Against related measurements, mostly on supported sheets or bulk crystals, r²SCAN+rVV10 missed two of our marks. Taking a top under the free atom's energy plus 0.3 eV as passable, it gave 4 of 5 reported outcomes (3 of them inferred with DFT's help), but not the only one that was blocked, Au at bilayer silica. For K on graphene it gave a binding 46% (0.46 eV) stronger, and a height just over 7% lower, than those on graphite, against marks of 25% and 7%. It met our marks on 6 bond lengths in graphene's holes (1.2% off on average; 4 are EXAFS fits of N-doped carbon powders) and on adatoms' sites and magnetism (5 of 6 right, but not Co's site).", "known_errors": "The search can miss a lower path or minimum. A second one, with other random starts and twice the effort, moved 5 of 58 random cases' barriers by over 0.1 eV: one down by 0.4 eV (53%), and four up by 8 to 14%. Another learned potential led DFT to a barrier over 0.1 eV lower in 2 of 27 (by 4 to 5%), and to such a deeper minimum in 1 of 28 (by 7% of its binding). Cells about twice as large moved 10 barriers by 0.05 eV on average (1.5% of their mean, but 45% of the smallest), and their binding energies by up to 7%, though the cases that depend most on the k-mesh weren't among them. In 4 cases VASP, on the same structures, differed by up to 0.02 eV in the barrier (at most 8%) and up to 0.13 eV in the binding energy (29% of that one).", "definitions": "A minimum counts if the guest has pulled none of the sheet's atoms from its place and lies within 3.5 Å of the defect's axis, or else only where no other was found. A landing is the lowest such one that an atom dropped from that side relaxed into, which can lie within the sheet, or at which the proposed paths stopped at over 2.0 Å from the middle on that side, if the way from there has the same top. A barrier is the path's top over that landing, so it leaves out the energy to get away again afterwards. The binding energy is the free atom's and the empty sheet's, less that of the deepest minimum that counts, which needn't lie on the path. A height is over the sheet's middle plane, as that lies about the atom. The solid metal is bcc V. An atom is out of its place if it has lost over half of its bonds or, except at a landing, if the guest has taken its site. Such exchanges weren't searched for, and can lie much deeper.", "empty_sheet": {"cell": "Sn16S31", "unstrained_lattice_constant_A": 3.655, "faces_are_alike": false, "widest_straight_channel_radius_to_the_nuclei_A": 1.97, "cell_moment_muB": {"r²SCAN+rVV10": 0.0, "HSE06+rVV10": 0.0, "rev-vdW-DF2": 0.0, "RPBE": 0.0}, "highest_filled_and_lowest_empty_level_from_the_upper_vacuum_eV": {"r²SCAN+rVV10": [-6.21, -5.1], "HSE06+rVV10": [-6.47, -4.92]}, "about": "This is the lowest form that was found from starts near the plain cut. One whose atoms have hopped to other sites could be lower.", "largest_move_as_the_opening_relaxed_A": 0.54}, "free_atom_moment_muB": {"r²SCAN+rVV10": 5.0, "HSE06+rVV10": 5.0, "rev-vdW-DF2": 5.0, "RPBE": 5.0}, "outcome": "A trap lies on the path, out of which the atom has to climb about 2.0 eV in r²SCAN+rVV10, more than the barrier from above. On the way from below the atom meets a trap, out of which it has to climb about 2.8 eV in r²SCAN+rVV10, more than the barrier from that side. In r²SCAN+rVV10 the cell's moment is 1 μB at the upper landing and 3 at the top, so the barrier assumes that the spin changes freely on the way.", "energies": {"barrier_from_above_eV": {"r²SCAN+rVV10": 0.79, "HSE06+rVV10": 0.44, "rev-vdW-DF2": 1.18, "RPBE": 1.11}, "barrier_from_below_eV": {"r²SCAN+rVV10": 1.34, "HSE06+rVV10": 1.16, "rev-vdW-DF2": 1.56, "RPBE": 1.4}, "binding_energy_eV": {"r²SCAN+rVV10": 6.21, "HSE06+rVV10": 5.45, "rev-vdW-DF2": 6.96, "RPBE": 6.12}, "top_over_the_free_atom_eV": {"r²SCAN+rVV10": -3.73, "HSE06+rVV10": -3.52, "rev-vdW-DF2": -3.88, "RPBE": -3.34}, "top_over_the_deepest_minimum_eV": {"r²SCAN+rVV10": 2.48, "HSE06+rVV10": 1.93, "rev-vdW-DF2": 3.08, "RPBE": 2.77}, "deepest_minimum_over_the_solid_metal_eV": {"r²SCAN+rVV10": -1.3}, "top_over_the_solid_metal_eV": {"r²SCAN+rVV10": 1.19}, "deepest_minimum_over_an_adatom_on_the_perfect_sheet_eV": {"r²SCAN+rVV10": -1.7, "HSE06+rVV10": -1.41, "rev-vdW-DF2": -1.92, "RPBE": -1.79}, "top_over_an_adatom_on_the_perfect_sheet_eV": {"r²SCAN+rVV10": 0.78, "HSE06+rVV10": 0.53, "rev-vdW-DF2": 1.17, "RPBE": 0.98}}, "agreement": {"barrier_from_above": "The 4 functionals span 0.74 eV (94% of r²SCAN+rVV10's value), and agree on the sign.", "binding_energy": "The 4 functionals span 1.51 eV (24% of r²SCAN+rVV10's value), and agree on the sign.", "top_over_the_free_atom": "The 4 functionals span 0.54 eV (14% of r²SCAN+rVV10's value), and agree on the sign."}, "landing_from_above": {"height_A": 1.78, "nearest_neighbours_A": {"S": [2.19, 2.19], "Sn": [2.64, 2.78, 2.78]}, "guest_hirshfeld_moment_muB": 1.27, "guest_bader_charge_e": 1.19, "sheet_bonds_opened": ["S–Sn from 2.55 to 3.30 Å", "S–Sn from 2.57 to 3.19 Å", "S–Sn from 2.58 to 3.30 Å"], "largest_move_of_a_sheet_atom_A": 0.8, "cell_moment_muB": {"r²SCAN+rVV10": 1.0, "HSE06+rVV10": 1.0, "rev-vdW-DF2": 1.0, "RPBE": 1.0}, "highest_filled_and_lowest_empty_level_from_the_upper_vacuum_eV": {"r²SCAN+rVV10": [-6.2, -5.2], "HSE06+rVV10": [-6.46, -4.95]}}, "landing_from_below": {"height_A": -2.27, "nearest_neighbours_A": {"S": [2.25, 2.31, 2.33], "Sn": [2.75]}, "guest_hirshfeld_moment_muB": 2.29, "guest_bader_charge_e": 1.27, "sheet_bonds_opened": ["S–Sn from 2.64 to 3.50 Å"], "largest_move_of_a_sheet_atom_A": 0.69, "cell_moment_muB": {"r²SCAN+rVV10": 3.0, "HSE06+rVV10": 3.0, "rev-vdW-DF2": 3.0, "RPBE": 3.0}, "highest_filled_and_lowest_empty_level_from_the_upper_vacuum_eV": {"r²SCAN+rVV10": [-5.66, -5.17], "HSE06+rVV10": [-5.82, -4.99]}}, "deepest_minimum": {"height_A": -1.18, "nearest_neighbours_A": {"S": [2.24, 2.24, 2.24], "Sn": [2.66, 2.66, 2.66]}, "guest_hirshfeld_moment_muB": 0.61, "guest_bader_charge_e": 1.28, "sheet_bonds_opened": ["S–Sn from 2.44 to 3.03 Å", "S–Sn from 2.44 to 3.02 Å"], "largest_move_of_a_sheet_atom_A": 0.66, "cell_moment_muB": {"r²SCAN+rVV10": 1.0, "HSE06+rVV10": 1.0, "rev-vdW-DF2": 1.0, "RPBE": 1.0}, "highest_filled_and_lowest_empty_level_from_the_upper_vacuum_eV": {"r²SCAN+rVV10": [-5.45, -5.09], "HSE06+rVV10": [-5.8, -4.9]}}, "top_of_the_path": {"height_A": 1.91, "nearest_neighbours_A": {"S": [2.35], "Sn": [2.62, 2.89]}, "guest_hirshfeld_moment_muB": 2.79, "guest_bader_charge_e": 1.06, "sheet_bonds_opened": ["S–Sn from 2.54 to 3.07 Å", "S–Sn from 2.57 to 3.33 Å"], "largest_move_of_a_sheet_atom_A": 0.46, "cell_moment_muB": {"r²SCAN+rVV10": 3.0, "HSE06+rVV10": 3.0, "rev-vdW-DF2": 3.0, "RPBE": 3.0}, "highest_filled_and_lowest_empty_level_from_the_upper_vacuum_eV": {"r²SCAN+rVV10": [-5.48, -5.0], "HSE06+rVV10": [-6.01, -4.83]}, "energy_of_bending_the_sheet_alone_eV": 1.4}, "lower_minimum_with_an_atom_of_the_sheet_out_of_its_place": {"under_the_deepest_that_counts_eV": 0.25, "height_A": -0.06, "from_the_axis_A": 2.2, "nearest_neighbours_A": {"S": [2.42, 2.43, 2.43, 2.48, 2.52], "Sn": [3.03]}, "sheet_bonds_opened": ["S–Sn from 2.54 to 4.83 Å", "S–Sn from 2.57 to 4.92 Å"], "sheet_bonds_made": ["S–Sn from 2.90 to 2.44 Å"]}, "path": {"about": "From above to below, in r²SCAN+rVV10, without the finer mesh. Energies count from the landing from above, and the images' include the smearing's entropy.", "steps": [{"minimum_eV": 0.0, "height_A": 1.78, "nearest_neighbours_A": {"S": [2.19, 2.19], "Sn": [2.64, 2.78, 2.78]}}, {"hop": "climbed", "top_eV": 0.74, "images_height_A": [1.78, 1.78, 1.91, 2.27, 2.09, 1.82, 1.72, 1.1, 0.72], "images_eV": [0.0, 0.45, 0.74, 0.01, -0.12, 0.53, 0.34, -0.12, -0.12], "images_cell_moment_muB": [1.0, 3.0, 3.0, 3.0, 3.0, 1.0, 1.0, 1.0, 1.0], "its_dips_relaxed": [{"minimum_eV": -0.62, "height_A": 2.23, "nearest_neighbours_A": {"S": [2.24, 2.29, 2.3], "Sn": [2.6]}}]}, {"minimum_eV": -0.12, "height_A": 0.72, "nearest_neighbours_A": {"S": [2.21, 2.21, 2.23], "Sn": [2.56, 2.65, 2.65]}}, {"hop": "climbed", "top_eV": 0.43, "images_height_A": [0.72, 0.94, 1.04, 1.07, 1.2, 1.02, 0.94], "images_eV": [-0.12, -0.01, 0.24, 0.43, 0.23, 0.26, 0.01], "images_cell_moment_muB": [1.0, 1.0, 1.0, 3.0, 3.0, 3.0, 3.0]}, {"minimum_eV": 0.01, "height_A": 0.94, "nearest_neighbours_A": {"S": [2.45, 2.46, 2.48], "Sn": [2.81, 2.82, 3.01]}}, {"hop": "climbed", "top_eV": 0.29, "images_height_A": [0.94, 0.73, 0.5, 0.23, 0.19, 0.03, -0.06], "images_eV": [0.01, 0.29, -0.45, -0.94, -1.06, -1.36, -1.73], "images_cell_moment_muB": [3.0, 3.0, 1.0, 1.0, 1.0, 3.0, 3.0]}, {"minimum_eV": -1.73, "height_A": -0.06, "nearest_neighbours_A": {"S": [2.41, 2.41, 2.42, 2.5, 2.5], "Sn": [3.01]}}, {"hop": "climbed", "top_eV": -0.42, "images_height_A": [-0.06, -0.05, 0.1, -0.17, -0.41, -0.77, -1.23, -1.25], "images_eV": [-1.73, -1.8, -1.0, -0.73, -0.48, -0.42, -0.97, -0.98], "images_cell_moment_muB": [3.0, 3.0, 1.0, 1.0, 1.0, 1.0, 1.0, 1.0], "its_dips_relaxed": [{"minimum_eV": -2.05, "height_A": -0.06, "nearest_neighbours_A": {"S": [2.42, 2.43, 2.43, 2.48, 2.52], "Sn": [3.03]}}]}, {"minimum_eV": -0.98, "height_A": -1.25, "nearest_neighbours_A": {"S": [2.18, 2.21, 2.24], "Sn": [2.69, 2.73]}}, {"hop": "climbed", "top_eV": -0.1, "images_height_A": [-1.25, -1.25, -1.21, -1.24, -1.22, -1.18], "images_eV": [-0.98, -0.98, -0.36, -0.1, -1.23, -1.8], "images_cell_moment_muB": [1.0, 1.0, 1.0, 1.0, 1.0, 1.0]}, {"minimum_eV": -1.8, "height_A": -1.18, "nearest_neighbours_A": {"S": [2.24, 2.24, 2.24], "Sn": [2.66, 2.66, 2.66]}}, {"hop": "climbed", "top_eV": -0.02, "images_height_A": [-1.18, -1.17, -1.3, -0.98, -0.98, -0.61, -0.28], "images_eV": [-1.8, -1.38, -0.35, -0.02, -0.17, -1.17, -1.8], "images_cell_moment_muB": [1.0, 1.0, 3.0, 3.0, 3.0, 3.0, 3.0]}, {"minimum_eV": -1.8, "height_A": -0.28, "nearest_neighbours_A": {"S": [2.36, 2.42, 2.42, 2.51, 2.53], "Sn": [2.92]}}, {"hop": "climbed", "top_eV": -0.56, "images_height_A": [-0.28, -0.55, -0.99, -1.96, -2.27], "images_eV": [-1.8, -1.46, -0.84, -0.56, -0.69], "images_cell_moment_muB": [3.0, 3.0, 3.0, 3.0, 3.0]}, {"minimum_eV": -0.69, "height_A": -2.27, "nearest_neighbours_A": {"S": [2.25, 2.31, 2.33], "Sn": [2.75]}}], "crosses_this_far_from_the_axis_A": 1.9}, "structures": {"about": "Cartesian positions in Å, from r²SCAN+rVV10, of the guest and of 24 of the sheet's atoms about its way.", "cell": [[14.62, 0.0, 0.0], [-7.31, 12.662, 0.0], [0.0, 0.0, 17.0]], "empty": ["Sn -1.66 0.96 0.51", "S -1.89 -1.12 -1.50", "Sn -3.61 4.19 0.14", "S -1.78 3.39 1.67", "S -3.45 1.99 -1.14", "Sn -0.08 -2.30 -0.35", "S 1.70 -3.05 1.30", "S 0.00 -4.39 -1.63", "Sn 1.95 1.22 -0.35", "S 3.49 0.05 1.30", "S 1.73 -1.00 -1.58", "Sn -0.02 4.22 0.03", "S 1.86 3.09 1.40", "S 0.03 2.20 -1.50", "S -1.86 5.27 -1.41", "Sn 3.62 -2.09 -0.10", "Sn 5.52 1.06 -0.05", "S 5.47 -1.04 -1.51", "Sn 3.67 4.26 -0.01", "S 3.81 2.20 -1.63", "S 1.82 5.29 -1.45", "S -3.83 -0.15 1.67", "Sn -3.67 -2.10 0.03", "S -1.75 -3.16 1.40"], "landing_from_above": ["V 0.00 2.48 1.45", "Sn -1.67 1.08 -0.28", "S -1.80 -1.09 -1.57", "Sn -3.64 4.21 0.19", "S -1.95 3.36 1.94", "S -3.64 2.17 -1.36", "Sn 0.00 -2.36 -0.37", "S 1.71 -3.10 1.35", "S 0.00 -4.44 -1.62", "Sn 1.66 1.08 -0.28", "S 3.58 -0.03 1.43", "S 1.80 -1.09 -1.57", "Sn 0.00 4.12 -0.62", "S 1.95 3.36 1.93", "S 0.00 2.10 -2.17", "S -1.98 5.31 -1.49", "Sn 3.68 -2.09 0.02", "Sn 5.45 1.03 0.12", "S 5.49 -1.02 -1.44", "Sn 3.64 4.21 0.19", "S 3.64 2.17 -1.36", "S 1.98 5.31 -1.49", "S -3.58 -0.03 1.43", "Sn -3.68 -2.09 0.02", "S -1.71 -3.10 1.35"], "landing_from_below": ["V -1.75 1.08 -1.97", "Sn -1.46 0.87 0.75", "S -1.91 -1.25 -1.81", "Sn -3.63 4.22 0.00", "S -1.82 3.24 1.57", "S -3.75 2.16 -1.56", "Sn 0.00 -2.30 -0.43", "S 1.71 -3.13 1.33", "S 0.01 -4.41 -1.68", "Sn 1.77 1.08 0.30", "S 3.74 -0.10 1.58", "S 1.81 -1.05 -1.52", "Sn 0.03 4.28 0.08", "S 1.84 3.42 1.63", "S 0.08 2.32 -1.58", "S -1.80 5.28 -1.42", "Sn 3.63 -2.09 -0.01", "Sn 5.45 1.06 0.07", "S 5.45 -1.03 -1.45", "Sn 3.65 4.23 0.08", "S 3.56 2.08 -1.29", "S 1.84 5.30 -1.42", "S -3.73 -0.11 1.51", "Sn -3.69 -2.11 -0.08", "S -1.73 -3.06 1.26"], "deepest_minimum": ["V 0.00 0.00 -1.17", "Sn -1.92 1.11 0.30", "S -1.86 -1.08 -1.79", "Sn -3.67 4.24 0.02", "S -1.81 3.26 1.54", "S -3.60 2.08 -1.34", "Sn 0.00 -2.22 0.30", "S 1.92 -3.20 1.54", "S 0.00 -4.16 -1.34", "Sn 1.92 1.11 0.30", "S 3.73 -0.07 1.54", "S 1.86 -1.07 -1.80", "Sn 0.00 4.20 -0.11", "S 1.81 3.26 1.54", "S 0.01 2.15 -1.80", "S -1.88 5.27 -1.50", "Sn 3.64 -2.10 -0.11", "Sn 5.51 1.06 0.02", "S 5.50 -1.01 -1.51", "Sn 3.67 4.24 0.02", "S 3.60 2.08 -1.34", "S 1.88 5.27 -1.50", "S -3.73 -0.07 1.54", "Sn -3.64 -2.10 -0.10", "S -1.92 -3.20 1.54"], "top_of_the_path": ["V 0.66 1.44 1.68", "Sn -1.66 0.89 0.05", "S -1.88 -1.16 -1.66", "Sn -3.59 4.17 0.15", "S -1.56 3.19 1.62", "S -3.54 2.04 -1.25", "Sn -0.04 -2.31 -0.45", "S 1.64 -3.05 1.32", "S 0.02 -4.45 -1.64", "Sn 1.69 1.09 -0.71", "S 3.50 0.01 1.52", "S 1.82 -1.18 -1.75", "Sn 0.02 4.28 -0.05", "S 1.83 3.47 1.62", "S -0.14 2.40 -1.80", "S -1.89 5.31 -1.38", "Sn 3.62 -2.05 0.07", "Sn 5.42 1.04 0.16", "S 5.45 -1.02 -1.37", "Sn 3.67 4.23 0.03", "S 3.76 2.16 -1.54", "S 1.87 5.33 -1.46", "S -3.66 -0.11 1.53", "Sn -3.67 -2.12 -0.04", "S -1.72 -3.11 1.31"]}, "run_times": ["relaxation with r²SCAN+rVV10 in our DFT code (3 atoms): 7 s on 8 vCPUs (AMD EPYC).", "starting structures, relaxed by the learned potential PET-MAD-S 1.6 (47 atoms): 28 s on 4 vCPUs (AMD EPYC).", "r²SCAN+rVV10 relaxations in our DFT code, with searches for lower electronic states, 38 runs (47 to 48 atoms): 24 to 1,070 s each on 16 vCPUs (AMD EPYC, Intel Xeon, Intel Xeon 6975P-C).", "a search for resting places and paths, by the learned potential PET-MAD-S 1.6 (48 atoms): 1,203 s on 8 vCPUs (AMD EPYC).", "r²SCAN+rVV10 climbing elastic band in our DFT code, with a search for lower electronic states at its top, 11 runs (48 atoms): 519 to 2,499 s each on 16 vCPUs (AMD EPYC, Intel Xeon).", "single points in our DFT code, with searches for lower electronic states, by r²SCAN+rVV10, rev-vdW-DF2, RPBE, 6 runs (1 to 48 atoms): 161 to 645 s each on 16 vCPUs (AMD EPYC, Intel Xeon).", "HSE06+rVV10 single point in our DFT code, started from r²SCAN+rVV10's, with searches for lower electronic states, 4 runs (48 atoms): 24 to 28 s each on one H100.", "single points in our DFT code, with searches for lower electronic states, by r²SCAN+rVV10 (47 atoms): 57 s on 16 vCPUs (Intel Xeon).", "HSE06+rVV10 single point in our DFT code, started from r²SCAN+rVV10's, with searches for lower electronic states, 2 runs (1 to 47 atoms): 14 to 19 s each on one H200.", "r²SCAN+rVV10 relaxation of the solid metal in our DFT code (1 atoms): 21 s on 8 vCPUs (AMD EPYC)."]}